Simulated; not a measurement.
{"formula": "Tl3Pb2USe6", "space_group": "C2/m", "property": "magnetic ground state among collinear orders", "method": {"name": "r²SCAN+rVV10", "program": "dft", "known_error": "On compounds of Ce, Yb and the actinides in our tests, it told rightly whether a magnet has a net moment or is an antiferromagnet in 29 of 41, and gave moments to 30 of 43 that have no magnetic order. Its competing phases and elements may have used any of our builds. Put on one zero, their energies agreed within 0.13 meV per atom in nine of ten, but about one magnetic run in fifty ended in another state."}, "notes": ["The moments are spins alone, and a site's is that within a sphere whose radius is about 0.4 of its atom's shortest bond.", "A label such as Se1 counts that element's sites, in the structure's order.", "The values with spin–orbit coupling rest on a further run, with no atom moved and the spins started along c. All the others leave it out. A small change in an actinide's spin doesn't show that the coupling matters little.", "A partly filled 5f shell has several states in r²SCAN, and a calculation can end in one that is up to 0.1 eV per atom above the lowest, with another gap and another ranking of the magnetic orders.", "The moments on uranium are the spins alone, without the orbital moment, which opposes the spin and is usually as large or larger. The real moments on uranium, and their order, may be quite different, or they may vanish.", "r²SCAN puts the filled 5f levels of uranium too high and the empty ones too low, so the real gap may be much wider than r²SCAN's.", "With spin–orbit coupling a gap in r²SCAN+rVV10 is usually too narrow, so it needn't be nearer the real one than the gap without."], "caution": "Some of these results are doubtful; see the notes after them.", "structure": {"cell": {"a": 7.505, "b": 12.849, "c": 7.85, "beta": 108.04}, "sites": [["Tl", "2a", 0, 0, 0], ["Tl", "4g", 0, 0.3273, 0], ["Pb", "4h", 0, 0.1656, 0.5], ["U", "2d", 0, 0.5, 0.5], ["Se", "4i", 0.2721, 0, 0.7218], ["Se", "8j", 0.2215, 0.3479, 0.7107]], "relaxed_in": "r²SCAN+rVV10", "starting_structure": "a calculated one from the Alexandria database"}, "values": {"magnetic_order": "antiferromagnetic", "kind_of_order_is_decided_in_this_method": true, "net_moment_μB_per_formula_unit": 0.0, "site_moments_μB": {"U": [1.39, -1.39], "Se1": [0.05, -0.05], "Se2": [0.06, -0.06]}, "with_spin_orbit": {"sizes_of_spin_moments_μB": {"U": 1.25}}, "without_it_on_the_same_k_points": {"sizes_of_spin_moments_μB": {"U": 1.39}}, "list_of_orders": [{"order": "the ground state's order (spins opposed in none of the U–U pairs at 7.44 Å and all at 7.85 Å)", "energy_meV_per_magnetic_atom": -6.7}, {"order": "spins opposed in half of the U–U pairs at 7.44 Å and none at 7.85 Å", "energy_meV_per_magnetic_atom": -4.7}, {"order": "spins opposed in all of the U–U pairs at 7.44 Å and all at 7.85 Å", "energy_meV_per_magnetic_atom": -4.2}, {"order": "spins opposed in all of the U–U pairs at 7.44 Å and none at 7.85 Å", "energy_meV_per_magnetic_atom": -3.9}, {"order": "parallel spins", "energy_meV_per_magnetic_atom": 0}]}, "ground_state": {"method": "r²SCAN+rVV10", "program": "dft", "energy_above_hull_meV_per_atom": 0}, "notes_on_the_results": {"notes": ["By their coarse meshes of k-points, the list's energies can be several meV off.", "Spins are parallel out to 7.51 Å, and opposed in all of the U–U pairs at 7.85 Å and in all at 9.03 Å. The spins form alternating (001) layers, 7.5 Å apart. With its spins parallel, the net moment is 1.00 μB per formula unit, which counts the spin outside the spheres too.", "This is the lowest state found from seven collinear starts. The list's distances and energies, per U, are from rougher runs with fewer k-points, on the structure relaxed from parallel spins. With the full k-points, and relaxed only where that promised a gain, this state lies 5.9 meV per U below parallel spins. Relaxing this order promised next to no gain, so its structure is the one to which the parallel start relaxed. The list leaves out further states, from −2.7 up.", "The ground state's band edges weren't searched for again with spin–orbit coupling, so its gap with that may be too wide."]}}